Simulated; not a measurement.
{"material": "amorphous Si₄₃La₂₄Nb₁₉Al₁₄ oxide", "nominal_atomic_percent": {"Al": 4.82, "La": 8.26, "Nb": 6.54, "O": 65.58, "Si": 14.8}, "how_its_cells_were_made": "The learned potential PET-MAD-S 1.6 cooled 6 melts of about 102 atoms (starting temperature 3700 to 4100 K) at 82 to 89 K/ps, with its pressure corrected to DFT's, to 45% of their starting temperature, and then to 300 K in a few ps. VASP, in r²SCAN+rVV10 without spin, then relaxed each glass's atoms and volume at 0 K. Springs kept the hot anions from pairing. So fast a quench leaves more disorder than a real glass has, and the composition may really crystallise or unmix.", "cell": "Number 4 of 6. One cell's values scatter about the glass's.", "atoms_in_the_cell": {"Al": 5, "La": 8, "Nb": 7, "O": 67, "Si": 15}, "structure": {"method": "A learned potential's quench, last relaxed in r²SCAN+rVV10 by our DFT code.", "cubic_cell_side_angstrom": 11.179, "positions_angstrom": {"Al": [[4.34, 4.88, 0.8], [8.31, 3.1, 8.72], [5.29, 7.62, 2.05], [11.13, 4.87, 4.84], [6.29, 1.55, 4.2]], "La": [[7.38, 10.28, 1.33], [6.88, 0.59, 7.36], [0.21, 8.1, 2.38], [6.31, 9.22, 4.74], [10.67, 4.68, 10.83], [2.84, 2.19, 5.05], [9.04, 2.49, 2.56], [9.82, 8.97, 8.98]], "Nb": [[2.32, 3.05, 8.82], [0.65, 6.31, 7.87], [6.16, 8.94, 9.02], [5.0, 1.85, 1.71], [1.67, 9.55, 6.5], [7.85, 6.21, 1.8], [1.36, 1.97, 1.09]], "O": [[10.21, 9.01, 4.75], [8.2, 7.4, 5.29], [9.3, 7.27, 1.88], [0.37, 5.1, 6.49], [8.87, 0.9, 0.67], [4.86, 7.71, 9.58], [2.41, 9.96, 9.84], [1.62, 11.13, 5.13], [9.82, 2.65, 9.92], [10.56, 6.49, 4.41], [2.06, 8.5, 4.8], [7.58, 7.41, 8.68], [2.97, 4.43, 1.82], [5.9, 6.51, 5.77], [5.07, 0.26, 0.56], [6.08, 0.19, 5.2], [4.75, 4.19, 6.16], [3.14, 1.64, 1.7], [2.72, 9.97, 1.24], [3.68, 5.54, 10.5], [1.76, 7.78, 7.44], [5.04, 8.86, 0.84], [4.94, 10.53, 2.86], [0.56, 5.65, 1.52], [8.24, 10.31, 3.56], [6.81, 1.4, 2.47], [2.27, 6.73, 2.94], [7.68, 6.52, 11.07], [4.09, 3.62, 8.62], [5.47, 6.0, 1.52], [3.34, 6.21, 5.29], [1.15, 1.63, 3.27], [10.99, 2.93, 1.44], [0.94, 0.4, 0.25], [0.43, 10.3, 2.76], [0.44, 8.95, 0.14], [4.44, 7.91, 3.59], [8.52, 4.81, 9.24], [6.29, 9.31, 7.24], [3.08, 10.41, 7.38], [4.79, 2.32, 3.66], [7.62, 2.48, 4.85], [4.96, 10.56, 9.14], [8.52, 10.43, 6.21], [6.92, 8.05, 2.5], [5.24, 3.34, 0.7], [0.16, 9.98, 7.28], [9.02, 2.67, 7.13], [8.66, 4.53, 1.47], [10.29, 7.43, 6.93], [10.27, 0.51, 4.5], [2.95, 1.23, 9.21], [10.77, 6.71, 9.36], [7.78, 1.48, 9.44], [7.51, 9.68, 10.08], [1.82, 2.68, 7.13], [1.62, 3.03, 10.74], [9.88, 3.65, 4.7], [1.38, 4.81, 8.89], [4.05, 6.15, 7.77], [7.32, 5.53, 3.63], [6.61, 3.1, 7.88], [6.02, 5.39, 9.34], [1.33, 4.43, 3.86], [9.94, 11.08, 9.61], [8.0, 4.86, 6.09], [4.67, 1.75, 6.76]], "Si": [[1.58, 10.06, 0.06], [1.76, 5.21, 2.49], [3.05, 7.38, 4.21], [9.84, 7.55, 5.4], [8.65, 3.38, 5.76], [3.39, 10.89, 8.93], [5.1, 3.15, 7.4], [9.19, 1.15, 10.26], [7.5, 6.02, 9.53], [0.6, 0.23, 3.87], [7.35, 6.0, 5.16], [9.28, 10.41, 4.8], [4.32, 10.19, 1.41], [4.58, 6.13, 9.32], [4.53, 5.79, 6.28]]}}, "density": {"method": "The volume that VASP's r²SCAN+rVV10 gave after the learned potential's quench.", "known_error": "It was 4% from the measured density (root mean square) in 45 oxide glasses and dense films.", "g_per_cm3": 4.03}, "thermal_conductivity": {"method": "Calculated by the harmonic theory of Allen and Feldman, in r²SCAN+rVV10 without spin, by our plane-wave PAW DFT code. That relaxed the cell's atoms again at its volume, to 0.003 eV/Å, and found its force constants by perturbation theory, at 500 eV and Γ. They were interpolated to 4×4×4 wavevectors, with the long-ranged forces of the Born charges. A mode's diffusivity sums its couplings to the others by the heat flux, and we gave that sum's delta function a Gaussian's standard deviation of 1.2 meV, which is four spacings of the lower half of the modes. The modes have Bose–Einstein statistics, and the structure is frozen at every temperature. Anharmonicity, the long free paths of sound waves, any electrons' heat and a film's interfaces are left out.", "known_error": "It usually reads low, and it failed its check on films. For about 55 bulk oxide glasses at room temperature, it gave a median 0.8 of the measured value, and 0.65 to 1.1 for eight in ten. About a quarter of those were measured as diffusivities, which we multiplied by our own heat capacities. For 19 oxide and nitride films the median was 0.8 too, but that range was 0.5 to 1.6, and it predicted the changes between one laboratory's films no better than assuming none. In–Zn and In–Ga–Zn oxides read 0.45 to 0.75, and no oxide of Hf or Zr could be checked. Other temperatures are nearly unchecked, and the cold values can be much lower still, as Si₃N₄'s was at 100 K.", "cautions": ["Some of these results are doubtful; see the notes after them."], "at_300_k_w_per_m_k": 0.739, "along_x_y_and_z_at_300_k_w_per_m_k": [0.665, 0.79, 0.761], "by_temperature_w_per_m_k": {"100 K": 0.401, "150 K": 0.534, "200 K": 0.625, "250 K": 0.69, "300 K": 0.739, "400 K": 0.805, "500 K": 0.846, "600 K": 0.872}, "notes_on_the_results": {"cautions": ["In this cell, some interpolated modes away from Γ are imaginary, and are left out."]}}, "dielectric_response": {"method": "Perturbation theory in r²SCAN+rVV10 by our DFT code, on a shifted 2×2×2 mesh, with the ions' part from the harmonic modes at Γ. One soft mode can dominate that part in a cell.", "known_error": "These weren't themselves checked against measurements. In 356 oxide cells both constants were a median 2% above those of a method in VASP, whose static constant erred by about 25% against measured oxides. That one was 1.6 to 1.8 times too high for five of nine films with much La or Zr, and only 0.4 to 0.6 of the four highest measured constants, those of Nb₂O₅, SrTa₂O₆, LaLuO₃ and a bismuth borate.", "electronic_dielectric_constant": 3.28, "static_dielectric_constant": 14.7, "mean_born_charges_e": {"Al": 2.8, "La": 4.19, "Nb": 5.39, "O": -2.03, "Si": 3.38}}, "run_times": ["r²SCAN+rVV10 relaxation, perturbation theory with a field and Allen–Feldman sums in our DFT code (102 atoms): 511 s on 16 vCPUs (AMD EPYC)."]}